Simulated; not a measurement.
{"formula": "Na3Pm2AcSe6", "space_group": "C2/m", "property": "effective masses", "method": {"name": "r²SCAN+rVV10 without spin–orbit coupling or phonons, as the bare bands' conductivity masses, averaged over each edge's carriers at 300 K", "program": "Our DFT code and BoltzTraP2 26.3.1", "known_error": "We have no test with 4f electrons in the core, and in our tests against HSE06 with spin–orbit coupling, r²SCAN's mean masses were 8% off for the electrons of 12 semiconductors and 13% off for the holes of nine, which were mostly too light."}, "notes": ["A carrier's mass is the harmonic mean over directions.", "The distance to the next band is the least at one k-point, among the states within 0.1 eV of the edge.", "Spin–orbit coupling on its heavy atoms can change the masses markedly.", "Real 4f levels, which are left out, can lie within the gap, and then take the place of a band edge.", "Coordinates of k are in the reciprocal axes of the conventional cell.", "The remaining notes are on the crystal's structure and ground state.", "Pm is calculated as trivalent, with its 4f electrons held in the core, so their moment and levels are left out. Its PAW file is pslibrary's, regenerated with an added f projector that was set by agreement with VASP.", "The gap in r²SCAN+rVV10 is usually too narrow, but the 4f levels that are left out, above all Pr's and Tb's, can really lie inside a wide gap, and make the real one narrower still.", "With spin–orbit coupling a gap in r²SCAN+rVV10 is usually too narrow, so it needn't be nearer the real one than the gap without.", "The ground state's values with spin–orbit coupling are our DFT code's without it, plus the changes that VASP finds in r²SCAN, since our DFT code can't add it with our PAW files that hold 4f electrons in the core."], "caution": "The crystal's structure or ground state is in some doubt; see the notes after the results.", "values": {"electron_mass_mₑ": 0.52, "electron_masses_by_direction_mₑ": {"along b": 0.45, "at 6° from the normal to the bc plane": 0.5, "at 6° from c": 0.64}, "electron_density_of_states_mass_mₑ": 1.0, "effective_density_of_conduction_states_at_300_K_per_cm3": 2.5e+19, "conduction_bottom_at": "zone-boundary point k = (0, 1, 0)", "distance_to_the_next_conduction_band_eV": 0.44, "hole_mass_mₑ": 1.2, "hole_masses_by_direction_mₑ": {"normal to the ab plane": 0.61, "along a": 2.2, "along b": 2.3}, "hole_density_of_states_mass_mₑ": 3.2, "effective_density_of_valence_states_at_300_K_per_cm3": 1.5e+20, "valence_top_at": "near k = (0, 0.33, 0)", "distance_to_the_next_valence_band_eV": 0.0}, "structure": {"cell": {"a": 7.464, "b": 12.932, "c": 7.315, "beta": 109.93}, "sites": [["Na", "2a", 0, 0, 0], ["Na", "4g", 0, 0.334, 0], ["Pm", "4h", 0, 0.1669, 0.5], ["Ac", "2d", 0, 0.5, 0.5], ["Se", "4i", 0.2347, 0, 0.7432], ["Se", "8j", 0.2462, 0.1732, 0.2587]], "relaxed_in": "r²SCAN+rVV10", "starting_structure": "a calculated one from the Alexandria database"}, "ground_state": {"method": "r²SCAN+rVV10", "program": "our DFT code", "energy_above_hull_meV_per_atom": 7, "magnetic_order_without_4f_moments": "none"}, "notes_on_the_results": {"notes": ["The remaining notes are on the crystal's structure and ground state.", "The ground state's band edges weren't searched for again with spin–orbit coupling, so its gap with that may be too wide."]}, "run_times": {"this_property": ["Our DFT code, r²SCAN+rVV10 single point with band energies, 6 runs (12 atoms, 30 k-points): from 22 s (bands at 55 k-points) to 71 s (bands at 320 k-points) on 16 vCPUs (Intel Xeon), summing to 5.0 min.", "Our DFT code, r²SCAN+rVV10 single point with band energies (12 atoms, 30 k-points, bands at 1 k-point): 47 s on 4 vCPUs (Intel Xeon).", "BoltzTraP2, band interpolation and Boltzmann transport (12 atoms, 7 bands, 653 irreducible k-points): 32 s on 4 vCPUs (AMD EPYC).", "Together these used 85 vCPU-minutes."]}}